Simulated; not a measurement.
{"formula": "CaSi2", "space_group": "R-3m", "property": "orbital make-up of the electronic states", "method": {"name": "r²SCAN, with Löwdin's projections of the states", "program": "our DFT code", "known_error": "In our tests on 61 crystals, our DFT code and VASP agreed within 0.05 eV on a centre and 1 point on a share nine times in ten, but another choice of orbitals often changes a share by 10 to 60% of itself, and typically moves a centre by 0.1 eV, or by 0.3 for an early metal's d and 0.7 for a metal's p."}, "notes": ["Our DFT code projects the states on free atoms' orbitals, made orthogonal by Löwdin's method, and our own script averages over energy, so counts and shares are approximate.", "A shell's centre is the mean energy of the middle 80% of its filled states, over all its element's atoms, and its marks are the means around their 10% and 90% points. Its count includes its share of the bonds, so a formally empty shell has one too.", "Energies are from the Fermi level, and states are counted down to −17 eV. A shell may have gaps between its marks, so its centre is a mean and needn't be a level. Weight in a distant band can pull a mark far out, and the centre too.", "Densities of states are of both spins, and are converged to about 5%, except beside narrow peaks and in dips. Those at the Fermi level are averaged over about 0.1 eV, so beside a steep edge they take in its tail.", "The rest of the states lies in shells that aren't named, such as most elements' outer s, or in no orbital, as between the atoms. Most metals' empty p shells aren't projected on, so their neighbours' counts and shares take in part of that weight.", "The empty d shell of Ca is projected on for the shares, and not for the counts.", "The d shell of Ca is wide enough to take in part of the neighbours' states, so its weight at the Fermi level can be too high."], "structure": {"cell": {"a": 3.867, "c": 30.373}, "sites": [["Ca", "6c", 0, 0, 0.0802], ["Si", "6c", 0, 0, 0.1824], ["Si", "6c", 0, 0, 0.3468]], "relaxed_in": "r²SCAN", "starting_structure": "a calculated one from the Materials Project"}, "values": {"filled_shells": {"Si 3p": {"electrons_per_atom": 3.2, "centre_eV": -3.64, "lower_mark_eV": -8.1, "upper_mark_eV": -1.4}}, "states_at_the_fermi_level_per_eV_per_atom": 0.15, "mean_states_per_eV_per_atom_in_ranges_from_the_fermi_level": {"−1.5 to 0 eV": 0.23, "−0.3 to 0 eV": 0.13, "0 to 0.3 eV": 0.15, "0 to 1.5 eV": 0.38}, "shares_at_the_fermi_level_percent": {"Ca 3d": 42, "Si 3p": 36, "the rest": 22}, "states_at_the_fermi_level_per_eV_per_atom_of_its_element": {"Ca 3d": 0.19, "Si 3p": 0.081}}, "ground_state": {"method": "r²SCAN", "program": "our DFT code", "energy_above_hull_meV_per_atom": 0, "magnetic_order": "none"}, "notes_on_the_results": {"notes": ["Within 1.5 eV of the Fermi level the density of states, per eV and atom and averaged over about 0.1 eV, is highest (0.71) at the upper end of that range. Within 1.5 eV of the Fermi level it is lowest (0.086) at −0.35 eV."]}, "run_times": {"this_property": ["Our DFT code, r²SCAN single point with density of states, 2 runs (6 atoms, 11×11×11 k-mesh, 20×20×20 k-mesh for the density of states): 15 to 22 s each on 16 vCPUs (AMD EPYC).", "Of these, the runs added for the analysis of the shells (methods run: r²SCAN) used 4.0 vCPU-minutes.", "Of these, the runs added for the analysis of the Fermi level (methods run: r²SCAN) used 5.9 vCPU-minutes.", "A calculation may also rest on runs that weren't added for it."]}}